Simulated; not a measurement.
{"material": "amorphous In₆₄Si₂₀Zn₁₆ oxide", "nominal_atomic_percent": {"In": 25.4, "O": 60.32, "Si": 7.94, "Zn": 6.35}, "how_its_cells_were_made": "The learned potential PET-MAD-S 1.6 cooled 6 melts of about 101 atoms (starting temperature 2900 to 3700 K) at 64 to 82 K/ps, with its pressure corrected to DFT's, to 45% of their starting temperature, and then to 300 K in a few ps. VASP, in r²SCAN+rVV10 without spin, then relaxed each glass's atoms and volume at 0 K. Springs kept the hot anions from pairing. So fast a quench leaves more disorder than a real glass has, and the composition may really crystallise or unmix.", "cell": "Number 5 of 6. One cell's values scatter about the glass's.", "atoms_in_the_cell": {"In": 24, "O": 58, "Si": 8, "Zn": 6}, "structure": {"method": "A learned potential's quench, last relaxed in r²SCAN+rVV10 by our DFT code.", "cubic_cell_side_angstrom": 10.773, "positions_angstrom": {"In": [[1.17, 0.37, 4.41], [10.44, 7.34, 9.61], [9.82, 1.34, 9.74], [2.76, 1.25, 10.56], [8.12, 0.67, 4.06], [3.78, 5.07, 7.07], [10.37, 4.26, 7.91], [5.26, 4.13, 10.64], [3.0, 8.39, 4.87], [8.74, 9.63, 0.97], [7.05, 3.85, 8.0], [7.72, 9.8, 8.75], [4.2, 5.69, 2.61], [1.92, 2.31, 7.44], [1.11, 5.97, 4.48], [6.24, 3.3, 4.95], [2.22, 5.12, 9.94], [8.62, 4.22, 0.14], [6.92, 7.08, 1.97], [6.6, 1.39, 0.89], [9.59, 8.51, 5.69], [5.94, 7.02, 9.68], [4.4, 0.49, 3.42], [4.95, 9.14, 7.34]], "O": [[5.06, 10.41, 5.4], [6.17, 1.65, 3.71], [2.28, 10.0, 9.7], [8.04, 4.28, 4.63], [8.46, 6.79, 5.28], [3.31, 3.3, 0.13], [10.46, 0.11, 0.73], [10.46, 7.92, 7.58], [8.64, 6.05, 1.1], [9.27, 0.26, 7.94], [8.97, 8.65, 9.95], [1.82, 0.58, 6.35], [10.53, 5.06, 5.78], [5.88, 0.03, 8.22], [2.93, 8.88, 6.93], [10.46, 5.93, 3.01], [2.66, 9.96, 3.57], [4.24, 5.4, 9.07], [3.14, 3.36, 6.0], [3.66, 1.43, 8.46], [7.92, 0.41, 10.31], [2.77, 6.97, 3.38], [5.53, 9.24, 3.12], [2.61, 6.38, 6.03], [1.07, 1.69, 9.31], [5.79, 2.45, 7.0], [8.86, 3.13, 9.08], [1.86, 4.13, 3.69], [3.22, 8.43, 0.81], [10.37, 1.16, 3.23], [5.9, 2.37, 9.52], [1.88, 7.35, 9.45], [7.74, 0.18, 2.16], [1.77, 4.35, 8.05], [8.21, 1.68, 5.85], [4.35, 8.38, 9.27], [10.62, 5.27, 9.79], [5.79, 4.96, 6.39], [5.98, 6.23, 3.51], [0.74, 8.09, 4.98], [7.58, 9.47, 4.95], [9.83, 2.62, 0.93], [5.29, 6.03, 0.85], [4.44, 3.93, 3.8], [10.04, 10.65, 5.5], [10.56, 2.34, 6.85], [2.35, 5.49, 1.21], [5.29, 7.97, 5.49], [1.51, 1.81, 1.51], [6.54, 8.49, 0.46], [4.59, 0.54, 1.14], [2.85, 1.77, 3.94], [8.54, 4.99, 7.16], [0.1, 7.6, 0.98], [6.85, 3.4, 1.08], [6.71, 8.14, 8.01], [8.81, 8.12, 2.51], [6.97, 5.16, 9.63]], "Si": [[8.92, 5.23, 5.57], [5.28, 1.54, 8.25], [2.91, 8.52, 10.0], [5.98, 9.26, 4.69], [3.05, 3.29, 4.39], [10.69, 1.44, 1.66], [9.55, 1.09, 6.55], [9.78, 6.88, 1.97]], "Zn": [[6.5, 6.44, 5.36], [1.96, 3.66, 1.74], [1.85, 7.39, 1.72], [1.46, 7.5, 7.11], [1.99, 10.31, 7.86], [4.94, 9.33, 1.18]]}}, "density": {"method": "The volume that VASP's r²SCAN+rVV10 gave after the learned potential's quench.", "known_error": "It was 4% from the measured density (root mean square) in 45 oxide glasses and dense films.", "g_per_cm3": 5.71}, "thermal_conductivity": {"method": "Calculated by the harmonic theory of Allen and Feldman, in r²SCAN+rVV10 without spin, by our plane-wave PAW DFT code. That relaxed the cell's atoms again at its volume, to 0.003 eV/Å, and found its force constants by perturbation theory, at 500 eV and Γ. They were interpolated to 4×4×4 wavevectors, with the long-ranged forces of the Born charges. A mode's diffusivity sums its couplings to the others by the heat flux, and we gave that sum's delta function a Gaussian's standard deviation of 1.1 meV, which is four spacings of the lower half of the modes. The modes have Bose–Einstein statistics, and the structure is frozen at every temperature. Anharmonicity, the long free paths of sound waves, any electrons' heat and a film's interfaces are left out.", "known_error": "It usually reads low, and it failed its check on films. For about 55 bulk oxide glasses at room temperature, it gave a median 0.8 of the measured value, and 0.65 to 1.1 for eight in ten. About a quarter of those were measured as diffusivities, which we multiplied by our own heat capacities. For 19 oxide and nitride films the median was 0.8 too, but that range was 0.5 to 1.6, and it predicted the changes between one laboratory's films no better than assuming none. In–Zn and In–Ga–Zn oxides read 0.45 to 0.75, and no oxide of Hf or Zr could be checked. Other temperatures are nearly unchecked, and the cold values can be much lower still, as Si₃N₄'s was at 100 K.", "at_300_k_w_per_m_k": 0.641, "along_x_y_and_z_at_300_k_w_per_m_k": [0.667, 0.62, 0.636], "by_temperature_w_per_m_k": {"100 K": 0.379, "150 K": 0.487, "200 K": 0.559, "250 K": 0.607, "300 K": 0.641, "400 K": 0.683, "500 K": 0.707, "600 K": 0.721}}, "dielectric_response": {"method": "Perturbation theory in r²SCAN+rVV10 by our DFT code, on a shifted 2×2×2 mesh, with the ions' part from the harmonic modes at Γ. One soft mode can dominate that part in a cell.", "known_error": "These weren't themselves checked against measurements. In 356 oxide cells both constants were a median 2% above those of a method in VASP, whose static constant erred by about 25% against measured oxides. That one was 1.6 to 1.8 times too high for five of nine films with much La or Zr, and only 0.4 to 0.6 of the four highest measured constants, those of Nb₂O₅, SrTa₂O₆, LaLuO₃ and a bismuth borate.", "electronic_dielectric_constant": 3.78, "static_dielectric_constant": 14.3, "mean_born_charges_e": {"In": 3.23, "O": -1.99, "Si": 3.15, "Zn": 2.09}}, "run_times": ["r²SCAN+rVV10 relaxation, perturbation theory with a field and Allen–Feldman sums in our DFT code (96 atoms): 526 s on 16 vCPUs (AMD EPYC)."]}